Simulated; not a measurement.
{"formula": "Cu2CdGeTe3Se", "space_group": "Cm", "property": "orbital make-up of the electronic states", "method": {"name": "r²SCAN+rVV10, with Löwdin's projections of the states", "program": "our DFT code", "known_error": "In our tests on 61 crystals, our DFT code and VASP agreed within 0.05 eV on a centre and 1 point on a share nine times in ten, but another choice of orbitals often changes a share by 10 to 60% of itself, and typically moves a centre by 0.1 eV, or by 0.3 for an early metal's d and 0.7 for a metal's p."}, "notes": ["Our DFT code projects the states on free atoms' orbitals, made orthogonal by Löwdin's method, and our own script averages over energy, so counts and shares are approximate.", "A shell's centre is the mean energy of the middle 80% of its filled states, over all its element's atoms, and its marks are the means around their 10% and 90% points. Its count includes its share of the bonds, so a formally empty shell has one too.", "In our tests against measurement (in arXiv:1505.05245 and arXiv:2007.11150), r²SCAN put the d states of Zn and Cd 1.6 to 3.2 eV too high.", "Energies are from the valence-band top, and states are counted down to −12 eV, or −17 for Cd 4d, Ge 4s, Ge 4p, Te 5s, Te 5p and Se 4p. A shell may have gaps between its marks, so its centre is a mean and needn't be a level. Weight in a distant band can pull a mark far out, and the centre too.", "The shares of the highest filled and the lowest empty state are means over any states that are degenerate with them. Those within 0.3 eV can differ, since a flatter band nearby can outweigh that state.", "The rest of the states lies in shells that aren't named, such as most elements' outer s, or in no orbital, as between the atoms. Most metals' empty p shells aren't projected on, so their neighbours' counts and shares take in part of that weight.", "These states are calculated without spin–orbit coupling, which would split Se 4p and Te 5p, and could mix or swap the make-up of the band edges.", "The remaining notes are on the crystal's structure and ground state.", "r²SCAN+rVV10 puts Cu's and Ag's filled d levels too high, so such a compound's gap is typically 0.6 to 1.1 eV too narrow, and can close.", "With spin–orbit coupling a gap in r²SCAN+rVV10 is usually too narrow, so it needn't be nearer the real one than the gap without."], "values": {"filled_shells": {"Cu 3d": {"electrons_per_atom": 9.8, "centre_eV": -2.37, "lower_mark_eV": -3.7, "upper_mark_eV": -1.2}, "Cd 4d": {"electrons_per_atom": 10.0, "centre_eV": -9.14, "lower_mark_eV": -9.3, "upper_mark_eV": -8.9}, "Ge 4s": {"electrons_per_atom": 1.5, "centre_eV": -9.74, "lower_mark_eV": -13.7, "upper_mark_eV": -5.5}, "Ge 4p": {"electrons_per_atom": 2.4, "centre_eV": null, "lower_mark_eV": null, "upper_mark_eV": -1.9}, "Te 5s": {"electrons_per_atom": 1.8, "centre_eV": -11.78, "lower_mark_eV": -12.7, "upper_mark_eV": -7.0}, "Te 5p": {"electrons_per_atom": 4.6, "centre_eV": -3.28, "lower_mark_eV": -5.8, "upper_mark_eV": -0.9}, "Se 4p": {"electrons_per_atom": 4.7, "centre_eV": -3.85, "lower_mark_eV": -6.2, "upper_mark_eV": -1.2}}, "shares_within_0.3_eV_of_the_valence_band_top_percent": {"Te 5p": 49, "Cu 3d": 32, "Se 4p": 13, "Ge 4p": 1, "Te 5s": 1, "Cd 4d": 1, "the rest": 3}, "shares_within_0.3_eV_of_the_conduction_band_bottom_percent": {"Te 5p": 40, "Ge 4s": 20, "Se 4p": 8, "Cu 3d": 7, "Te 5s": 3, "Ge 4p": 1, "the rest": 20}, "shares_of_the_highest_filled_state_percent": {"Te 5p": 50, "Cu 3d": 30, "Se 4p": 12, "Te 5s": 1, "Ge 4s": 1, "Ge 4p": 1, "Cd 4d": 1, "the rest": 4}, "shares_of_the_lowest_empty_state_percent": {"Te 5p": 37, "Ge 4s": 21, "Cu 3d": 7, "Se 4p": 6, "Te 5s": 4, "Ge 4p": 1, "the rest": 24}}, "structure": {"cell": {"a": 8.552, "b": 8.569, "c": 7.204, "beta": 125.82}, "sites": [["Cu", "4b", 0, 0.2371, 0], ["Cd", "2a", 0.4844, 0, 0.4763], ["Ge", "2a", 0.0068, 0, 0.4819], ["Te", "2a", 0.628, 0, 0.2081], ["Te", "4b", 0.1345, 0.2369, 0.7635], ["Se", "2a", 0.0988, 0, 0.2198]], "relaxed_in": "r²SCAN+rVV10", "starting_structure": "a calculated one from the Open Quantum Materials Database"}, "ground_state": {"method": "r²SCAN+rVV10", "program": "our DFT code", "energy_above_hull_meV_per_atom": 25, "magnetic_order": "none"}, "notes_on_the_results": {"notes": ["Part of Ge 4p lies far down, among the s bands, which pull its lower mark down to −12.3 eV, and can pull its centre too, which comes out at −5.28 eV, so neither is given as a value."]}, "run_times": {"this_property": ["Our DFT code, r²SCAN+rVV10 single point with density of states (8 atoms, 180 k-points, 1,210-point k-mesh for the density of states): 59 s on 16 vCPUs (AMD EPYC)."]}}